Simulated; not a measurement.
{"material": "Cu₃Au(111) on Al₂O₃(0001) (corundum structure)", "family": "metal films on oxides and halides", "design": {"metal": "Cu3Au(111)", "substrate": "Al2O3(0001)"}, "interface": "Cu₃Au(111) on Al₂O₃(0001) (corundum structure)", "metal_structure": "L1₂", "model": "A clean film on a clean face, at 0 K. It is strained to a common cell with at least six of its atoms to a layer, and never to a smaller one or a multiple of that, even where the two lattices match, so it usually meets the face at many different sites. The work of adhesion is the work to part them, or twice the metal's surface energy if that is less. The contact angle follows from it by the Young–Dupré equation.", "method": "r²SCAN+rVV10 with PAW at 450 eV, in the DFT code. The learned potential PET-MAD searched for the face's reconstruction and the film's placing, and DFT relaxed the lowest that it found, with the ceramic's lower half held and the film's outer layers rigid. There is no dipole correction. Each material's crystal and surface energy, and an insulator's band edges, were calculated once beforehand, and aren't among this design's timed runs.", "check_against_measurements": {"summary": "The work of adhesion was compared with published wetting, mostly read at second hand (Harding 1970, Ogino 1973, Li 1992, Gladkikh 2015, and others). Nearly all is of liquid drops, whose works were divided by 0.78, the median ratio of the liquids' measured tensions to the calculated surface energies. On 46 pairs, changes were 0.73 J/m² off, against 0.84 for predicting none, but changes of substrate alone were no better than predicting none, and Fe, Co and Ni on silica came out about 1 J/m² too low. So the least change is supported only for a change of metal. A single contact angle, fitted to all pairs, does better, at 0.60. Pairs that reacted in the laboratory were left out, though some are allowed here, such as Ti on MgO. The angle was not scored, and the height and the barrier are unchecked. Three pairs that were found later, on Y₂O₃ and BaTiO₃, were missed by 0.4 to 0.6 J/m², and leave those figures nearly as they are. Only 16 of the listed crystals were compared, so the rest are unchecked, as are films of Sb, Bi and compounds.", "properties": {"work of adhesion": {"bar": "missed, with an error in a change of 0.73 J/m² where at most 0.45 was allowed, and 73% of signs right where 80% were needed", "least_change_taken_as_resolved": "0.8 J/m²"}}, "failed": {"a work of adhesion's change between two substrates": "an error in a change of 0.68 J/m², against a bar of 0.45 and 0.60 for predicting no change"}}, "known_limit": "The work to part is the strained film's, while the metal's surface energy is the unstrained one. The contact angle, the cap on the work of adhesion and any interface energy therefore mix the two, and may be biased where the strain changes the film's area by over 5%, as it does in this cell. The size of that bias wasn't calculated.", "warnings": ["The film is perfectly ordered, and none of its elements is let gather at a face. Its contact angle is only formal."], "work_of_adhesion_J_per_m2": 1.25, "work_to_part_J_per_m2": 1.25, "work_to_part_before_sides_relax_J_per_m2": 1.52, "work_to_part_by_PET_MAD_J_per_m2": 0.96, "given_back_as_sides_relax_J_per_m2": {"film": 0.03, "ceramic": 0.24}, "contact_angle_degrees": 104, "metal_surface_energy_J_per_m2": 1.63, "ceramic_surface_energy_mean_of_both_faces_J_per_m2": 2.13, "first_layer_above_highest_ceramic_atom_angstrom": 2.04, "first_layer_to_nearest_ceramic_atom": {"Au–Al": {"least_angstrom": 2.62, "mean_angstrom": 2.62, "film_atoms": 3, "film_atoms_near_the_least": 3, "near_means_within_angstrom": 0.35}, "Au–O": {"least_angstrom": 2.58, "mean_angstrom": 2.58, "film_atoms": 3, "film_atoms_near_the_least": 3, "near_means_within_angstrom": 0.35}, "Cu–Al": {"least_angstrom": 2.58, "mean_angstrom": 2.59, "film_atoms": 9, "film_atoms_near_the_least": 9, "near_means_within_angstrom": 0.35}, "Cu–O": {"least_angstrom": 2.4, "mean_angstrom": 2.44, "film_atoms": 9, "film_atoms_near_the_least": 9, "near_means_within_angstrom": 0.35}}, "in_the_top_angstrom_of_a_cell_of_the_bare_face": "1 Al and 3 O", "area_angstrom2": 78.2, "film_principal_strains": [0.0442, 0.0442], "angle_as_laid_between_film_shortest_in_plane_bond_and_face_shortest_repeat_degrees": 30.0, "k_mesh": [3, 3, 1], "electron_barrier_with_HSE06_edges_eV": 4.91, "ceramic_HSE06_gap_on_its_mesh_eV": 8.16, "barrier_range_over_the_middle_atoms_eV": 0.18, "barrier_definition": "The bulk's HSE06 conduction edge, lined up on the electrostatic potential at the slab's middle atoms, less the slab's r²SCAN+rVV10 Fermi level. The range is the span of those atoms' line-ups. That span is between single sites of a thin, relaxed slab, and isn't the mean's error. In 173 test designs the innermost atoms alone moved the mean by at most about 0.25 eV.", "bulk_HSE06_and_r2SCAN_edges_seconds_on_16_CPUs": 27, "crystals": ["Cu₃Au is indexed in Pm-3m, with a = 3.716 Å, as DFT relaxed it. It started from the Crystallography Open Database's entry 9013496, which PET-MAD relaxed first."], "registry": "Every atom of the first layer ends atop one O of the ceramic, within 0.15 Å sideways.", "structure_relaxed_by_PET_MAD": {"cell_angstrom": [[9.504, 0.0, 0.0], [-4.752, 8.231, 0.0], [0.0, 0.0, 26.411]], "elements": ["Al", "Al", "Al", "Al", "O", "O", "O", "O", "O", "O", "O", "O", "O", "O", "O", "O", "Al", "Al", "Al", "Al", "Al", "Al", "Al", "Al", "O", "O", "O", "O", "O", "O", "O", "O", "O", "O", "O", "O", "Al", "Al", "Al", "Al", "Al", "Al", "Al", "Al", "O", "O", "O", "O", "O", "O", "O", "O", "O", "O", "O", "O", "Al", "Al", "Al", "Al", "Al", "Al", "Al", "Al", "O", "O", "O", "O", "O", "O", "O", "O", "O", "O", "O", "O", "Al", "Al", "Al", "Al", "Cu", "Cu", "Cu", "Cu", "Cu", "Cu", "Cu", "Cu", "Cu", "Au", "Au", "Au", "Cu", "Cu", "Cu", "Cu", "Cu", "Cu", "Cu", "Cu", "Cu", "Au", "Au", "Au", "Cu", "Cu", "Cu", "Cu", "Cu", "Cu", "Cu", "Cu", "Cu", "Au", "Au", "Au", "Cu", "Cu", "Cu", "Cu", "Cu", "Cu", "Cu", "Cu", "Cu", "Au", "Au", "Au"], "positions_angstrom": [[-0.002, 2.741, 5.5], [-2.378, 6.857, 5.5], [4.75, 2.741, 5.5], [2.374, 6.857, 5.5], [3.876, 1.307, 5.658], [1.5, 5.422, 5.658], [8.628, 1.307, 5.658], [6.252, 5.422, 5.658], [1.678, 2.702, 5.659], [-0.698, 6.817, 5.659], [6.43, 2.702, 5.659], [4.054, 6.817, 5.659], [1.569, 0.101, 5.658], [-0.807, 4.216, 5.658], [6.321, 0.101, 5.658], [3.945, 4.216, 5.658], [4.75, 8.229, 6.536], [7.127, 4.114, 6.536], [-0.002, 8.229, 6.536], [2.374, 4.114, 6.536], [2.375, 1.37, 6.803], [-0.002, 5.486, 6.803], [7.127, 1.37, 6.803], [4.751, 5.486, 6.803], [-1.479, 8.226, 7.804], [0.897, 4.111, 7.804], [3.273, 8.226, 7.804], [5.649, 4.111, 7.804], [-1.635, 2.836, 7.804], [-4.011, 6.952, 7.804], [3.118, 2.836, 7.804], [0.742, 6.952, 7.804], [0.735, 1.281, 7.804], [-1.641, 5.396, 7.804], [5.487, 1.281, 7.804], [3.111, 5.396, 7.804], [-0.0, 2.744, 8.661], [-2.376, 6.859, 8.661], [4.752, 2.744, 8.661], [2.376, 6.859, 8.661], [0.0, 0.003, 9.146], [-2.38, 4.115, 9.146], [4.754, -0.002, 9.146], [2.375, 4.116, 9.142], [1.472, 2.747, 9.989], [-0.908, 6.855, 9.993], [6.225, 2.73, 9.988], [3.854, 6.856, 10.002], [-0.737, 4.027, 10.003], [-3.107, 8.134, 9.993], [4.012, 4.019, 9.989], [1.65, 8.142, 9.989], [-0.75, 1.475, 9.989], [-3.115, 5.59, 9.993], [4.009, 1.466, 10.002], [1.641, 5.582, 9.99], [2.372, 1.372, 10.966], [-0.0, 5.492, 10.967], [7.127, 1.373, 10.979], [4.753, 5.486, 10.966], [-0.004, 2.753, 11.243], [-2.377, 6.861, 11.258], [4.745, 2.738, 11.243], [2.383, 6.858, 11.244], [0.863, 1.416, 12.078], [-1.508, 5.549, 12.169], [5.618, 1.436, 12.166], [3.24, 5.546, 12.17], [3.076, 0.04, 12.167], [0.705, 4.152, 12.168], [7.827, 0.036, 12.164], [5.469, 4.159, 12.076], [3.179, 2.653, 12.168], [0.79, 6.777, 12.079], [7.934, 2.649, 12.166], [5.556, 6.764, 12.169], [4.753, 8.239, 12.581], [7.119, 4.118, 12.579], [0.001, 8.228, 12.582], [2.375, 4.117, 12.61], [12.72, 5.558, 14.591], [7.938, 8.316, 14.618], [7.975, 2.771, 14.6], [5.476, 6.828, 14.603], [14.994, 1.402, 14.61], [10.216, 4.117, 14.597], [3.174, 8.172, 14.613], [12.715, 2.678, 14.589], [7.987, 5.439, 14.61], [5.551, 4.119, 14.678], [10.299, 6.857, 14.674], [10.304, 1.373, 14.674], [14.248, 2.739, 16.706], [9.507, 5.478, 16.71], [4.744, 8.21, 16.675], [7.159, 4.117, 16.677], [11.894, 6.856, 16.707], [11.892, 1.381, 16.713], [4.747, 5.497, 16.709], [9.497, 8.252, 16.679], [9.505, 2.759, 16.704], [7.133, 1.375, 16.672], [11.886, 4.118, 16.643], [7.131, 6.86, 16.663], [6.341, 5.49, 18.766], [11.093, 8.234, 18.766], [11.093, 2.746, 18.766], [13.469, 4.118, 18.766], [8.717, 6.862, 18.766], [8.717, 1.374, 18.766], [6.341, 2.746, 18.766], [11.093, 5.49, 18.766], [6.341, 8.234, 18.766], [3.964, 6.862, 18.766], [13.469, 1.374, 18.766], [8.717, 4.118, 18.766], [12.677, 5.49, 20.911], [7.925, 8.234, 20.911], [7.925, 2.746, 20.911], [5.549, 6.862, 20.911], [15.053, 1.374, 20.911], [10.301, 4.118, 20.911], [3.172, 8.234, 20.911], [12.677, 2.746, 20.911], [7.925, 5.49, 20.911], [5.549, 4.118, 20.911], [10.301, 6.862, 20.911], [10.301, 1.374, 20.911]]}, "structure_relaxed_by_DFT": {"cell_angstrom": [[9.504, 0.0, 0.0], [-4.752, 8.231, 0.0], [0.0, 0.0, 26.411]], "elements": ["Al", "Al", "Al", "Al", "O", "O", "O", "O", "O", "O", "O", "O", "O", "O", "O", "O", "Al", "Al", "Al", "Al", "Al", "Al", "Al", "Al", "O", "O", "O", "O", "O", "O", "O", "O", "O", "O", "O", "O", "Al", "Al", "Al", "Al", "Al", "Al", "Al", "Al", "O", "O", "O", "O", "O", "O", "O", "O", "O", "O", "O", "O", "Al", "Al", "Al", "Al", "Al", "Al", "Al", "Al", "O", "O", "O", "O", "O", "O", "O", "O", "O", "O", "O", "O", "Al", "Al", "Al", "Al", "Cu", "Cu", "Cu", "Cu", "Cu", "Cu", "Cu", "Cu", "Cu", "Au", "Au", "Au", "Cu", "Cu", "Cu", "Cu", "Cu", "Cu", "Cu", "Cu", "Cu", "Au", "Au", "Au", "Cu", "Cu", "Cu", "Cu", "Cu", "Cu", "Cu", "Cu", "Cu", "Au", "Au", "Au", "Cu", "Cu", "Cu", "Cu", "Cu", "Cu", "Cu", "Cu", "Cu", "Au", "Au", "Au"], "positions_angstrom": [[-0.002, 2.741, 5.5], [-2.378, 6.857, 5.5], [4.75, 2.741, 5.5], [2.374, 6.857, 5.5], [3.876, 1.307, 5.658], [1.5, 5.422, 5.658], [8.628, 1.307, 5.658], [6.252, 5.422, 5.658], [1.678, 2.702, 5.659], [-0.698, 6.817, 5.659], [6.43, 2.702, 5.659], [4.054, 6.817, 5.659], [1.569, 0.101, 5.658], [-0.807, 4.216, 5.658], [6.321, 0.101, 5.658], [3.945, 4.216, 5.658], [4.75, 8.229, 6.536], [7.127, 4.114, 6.536], [-0.002, 8.229, 6.536], [2.374, 4.114, 6.536], [2.375, 1.37, 6.803], [-0.002, 5.486, 6.803], [7.127, 1.37, 6.803], [4.751, 5.486, 6.803], [-1.479, 8.226, 7.804], [0.897, 4.111, 7.804], [3.273, 8.226, 7.804], [5.649, 4.111, 7.804], [-1.635, 2.836, 7.804], [-4.011, 6.952, 7.804], [3.118, 2.836, 7.804], [0.742, 6.952, 7.804], [0.735, 1.281, 7.804], [-1.641, 5.396, 7.804], [5.487, 1.281, 7.804], [3.111, 5.396, 7.804], [0.0, 2.744, 8.661], [-2.376, 6.859, 8.661], [4.752, 2.744, 8.661], [2.376, 6.859, 8.661], [0.0, 0.002, 9.128], [-2.38, 4.114, 9.128], [4.754, -0.003, 9.128], [2.376, 4.115, 9.124], [1.475, 2.749, 9.989], [-0.908, 6.855, 9.986], [6.224, 2.732, 9.982], [3.853, 6.855, 9.997], [-0.737, 4.024, 9.997], [-3.109, 8.132, 9.986], [4.008, 4.017, 9.989], [1.648, 8.139, 9.982], [-0.747, 1.472, 9.982], [-3.114, 5.587, 9.986], [4.01, 1.464, 9.997], [1.643, 5.577, 9.99], [2.373, 1.366, 10.958], [-0.004, 5.49, 10.958], [7.127, 1.37, 10.968], [4.756, 5.486, 10.958], [-0.006, 2.747, 11.234], [-2.377, 6.857, 11.246], [4.749, 2.736, 11.234], [2.382, 6.858, 11.234], [0.864, 1.412, 12.065], [-1.506, 5.547, 12.148], [5.621, 1.432, 12.146], [3.242, 5.547, 12.163], [3.074, 0.036, 12.148], [0.699, 4.148, 12.163], [7.826, 0.035, 12.147], [5.47, 4.156, 12.065], [3.183, 2.645, 12.163], [0.79, 6.773, 12.066], [7.934, 2.643, 12.147], [5.556, 6.758, 12.148], [4.751, 8.23, 12.548], [7.125, 4.113, 12.549], [-0.001, 8.228, 12.548], [2.375, 4.113, 12.562], [12.723, 5.566, 14.56], [7.941, 8.315, 14.601], [7.972, 2.79, 14.602], [5.462, 6.835, 14.603], [14.984, 1.393, 14.6], [10.204, 4.118, 14.561], [3.183, 8.164, 14.601], [12.717, 2.662, 14.562], [7.983, 5.428, 14.6], [5.545, 4.117, 14.643], [10.296, 6.858, 14.642], [10.299, 1.372, 14.642], [14.242, 2.734, 16.659], [9.507, 5.472, 16.664], [4.744, 8.214, 16.637], [7.153, 4.116, 16.637], [11.898, 6.851, 16.659], [11.896, 1.381, 16.664], [4.739, 5.495, 16.665], [9.496, 8.249, 16.637], [9.506, 2.762, 16.659], [7.13, 1.372, 16.628], [11.882, 4.116, 16.583], [7.13, 6.86, 16.618], [6.339, 5.489, 18.702], [11.092, 8.232, 18.702], [11.092, 2.745, 18.702], [13.468, 4.117, 18.702], [8.715, 6.86, 18.702], [8.715, 1.373, 18.702], [6.339, 2.745, 18.702], [11.092, 5.488, 18.702], [6.339, 8.232, 18.702], [3.963, 6.86, 18.702], [13.468, 1.373, 18.702], [8.715, 4.117, 18.702], [12.676, 5.489, 20.848], [7.923, 8.232, 20.848], [7.923, 2.745, 20.848], [5.547, 6.86, 20.848], [15.052, 1.373, 20.848], [10.3, 4.117, 20.848], [3.171, 8.232, 20.848], [12.676, 2.745, 20.848], [7.923, 5.489, 20.848], [5.547, 4.117, 20.848], [10.3, 6.86, 20.848], [10.3, 1.373, 20.848]]}, "notes_on_the_results": {"warnings": ["The ceramic's top, from which the height is taken, is at its highest Al, and 0.28 Å above the bare face's. Of the atoms in its outer 1 Å, 4 of 4 Al have risen by 0.27 to 0.28 Å. The rest have kept their heights within 0.1 Å."]}, "run_times": ["search of a film's placings with PET-MAD (128 atoms): 95 s on 16 vCPUs (AMD EPYC).", "r²SCAN+rVV10 relaxation of a slab, 5 runs (48 to 128 atoms): 64 to 194 s each on 16 vCPUs (AMD EPYC, Intel Xeon).", "r²SCAN+rVV10 levels of a slab (128 atoms): 126 s on 16 vCPUs (AMD EPYC)."]}